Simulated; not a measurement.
{"formula": "GeSi3", "space_group": "P-4m2", "property": "a dopant's or impurity's charge states, levels and formation energy", "of": {"defect": "Ti on Si's site", "site": ["Si", "2g", 0, 0.5, 0.2549]}, "series": ["Guests on Si's site in GeSi3 (P-4m2)", "Ti on Si's site in different crystals"], "results": {"r²SCAN": {"method": {"name": "r²SCAN supercell at one k-point, searched from several starting structures in PBEsol, corrected for its size, and set against HSE06's band edges, with the energies of the states that are stable or nearly so from a larger supercell of 96 atoms at four k-points", "program": "VASP 6.6.1 for the supercells and the alignment of the band edges, and our DFT code for the host's permittivities, gap in HSE06 and competing phases, with our own scripts for the search, the relaxations and the size correction", "known_error": "As it's run here, against 45 measured levels of 3d metals on a site (19 in Si or Ge), this method was 0.21 eV off on average, or 17% of the gap (101% at worst), and mostly too high, where guessing mid-gap is 24% off. Any that it didn't find in the gap (8) count as at its edge. That missed our pass mark, since it often mistook the change from one guest to another. As it's run here, 30 levels of 3d metals were 0.19 eV from measured ones on average, or 22% of their mean depth, and mostly too high. Any that it didn't find in the gap (1) count as at its edge. For impurities of all sorts it missed our pass mark in Ge, since it lacked over a fifth of the levels and it often mistook the change from one guest to another: 29 levels were 24% of the gap off on average, and mostly too high. The tests of the method as it's run here weren't blind: the calculation, and our rules for which values count, were refined after results on those cases had been seen, though nothing was fitted to them. With earlier builds and no larger supercell, a blind test passed our mark on 28 levels of Ti to Cu, nearly all in tetrahedral semiconductors, whose depths were 0.18 eV from measured ones on average (21% of the mean depth), though both in gaps of over 3.5 eV were 0.8 eV too high. Formation energies were checked only for 8 interstitial 3d metals in Si, and were 0.43 eV (16%) from measured ones on average, and mostly too low.", "formation_energies": "They are VASP's, all lowered by 0.01 eV, which is our DFT code's difference from it on single points at a charge of 0, each with its own elements. That is because VASP's PAW files here are lighter."}, "values": {"host_band_gap_in_HSE06_eV": 0.92, "stable_charges": [0], "transition_levels": [], "formation_energy_with_fermi_level_at_valence_band_top_eV": {"+2": 3.83, "+1": 3.8, "0": 3.44, "-1": 4.42, "-2": 5.86}, "formation_energy_with_fermi_level_in_mid_gap_eV": 3.44, "growth_for_these_energies": {"favours_the_defect": "most", "chemical_potentials_from_elements_at_0_K_eV": {"Ti": -1.66, "Si": 0.0}, "in_equilibrium_with": ["the phases into which the crystal would decompose, in its place", "elemental Si", "solid TiSi₂ from the Materials Project"]}}, "bader_charges": {"method": "Bader's partition of r²SCAN's density in our DFT code, on VASP's structures and spins, in units of e. They are usually much smaller than formal charges.", "doubt": "For this defect, or for many in silicon, our DFT code warned of the partition, or left some electrons in basins without a nucleus. So all these charges may be far off.", "by_the_cell's_charge": {"0": {"guest": 1.31, "atom_that_it_replaces": 0.17, "nearest_neighbours": [{"element": "Ge", "count": 2, "mean_charge": -0.65, "in_the_perfect_crystal": -0.37}, {"element": "Si", "count": 2, "mean_charge": -0.27, "in_the_perfect_crystal": 0.05}]}}}, "second_code": {"method": "Our DFT code repeated the stable states in r²SCAN as single points on VASP's structures and spins, with its own PAW files and its own energies of the elements. It then searched each for a lower electronic state, with the spin free and the atoms held. The structures, the band edges, any change in a larger supercell and any hydrogen-like estimate are taken from the first calculation, so those aren't checked.", "formation_energy_from_the_elements_in_mid_gap": {"VASP_eV": 1.79, "dft_eV": 1.78, "difference_as_percent": -0.5}, "search_by_charge": {"0": "It found no state more than 0.05 eV lower."}}}, "HSE06": {"method": {"name": "HSE06 supercell at one k-point, with the atoms relaxed from where r²SCAN left them after a search in PBEsol, and corrected for its size, with r²SCAN's changes of energy in a larger supercell of 96 atoms at four k-points", "program": "Our DFT code, after the semilocal runs in VASP 6.6.1, with our own scripts for the search, the relaxations and the size correction", "known_error": "As it's run here, against 45 measured levels of 3d metals on a site (19 in Si or Ge), this method was 0.18 eV off on average, or 16% of the gap (101% at worst), where guessing mid-gap is 24% off. Any that it didn't find in the gap (7) count as at its edge. That missed our pass mark, since it often mistook the change from one guest to another. As it's run here, 30 levels of 3d metals were 0.18 eV from measured ones on average, or 21% of their mean depth. Any that it didn't find in the gap (5) count as at its edge. For impurities of all sorts it missed our pass mark in Ge, since it lacked over a fifth of the levels and it often mistook the change from one guest to another: 30 levels were 24% of the gap off on average, and mostly too high. The tests of the method as it's run here weren't blind: the calculation, and our rules for which values count, were refined after results on those cases had been seen, though nothing was fitted to them."}, "values": {"host_band_gap_eV": 0.91, "stable_charges": [0, -1], "transition_levels": [{"charges": "0/-1", "above_valence_band_eV": 0.82, "below_conduction_band_eV": 0.1}]}}, "DD-RSH-CAM": {"method": {"name": "DD-RSH-CAM supercell at one k-point, with the atoms relaxed from where r²SCAN left them after a search in PBEsol, and corrected for its size, with r²SCAN's changes of energy in a larger supercell of 96 atoms at four k-points", "program": "Our DFT code, after the semilocal runs in VASP 6.6.1, with our own scripts for the search, the relaxations and the size correction", "known_error": "As it's run here, against 42 measured levels of 3d metals on a site (19 in Si or Ge), this method was 0.23 eV off on average, or 19% of the gap (89% at worst), where guessing mid-gap is 24% off. Any that it didn't find in the gap (7) count as at its edge. That missed our pass mark, since it often mistook the change from one guest to another. It gave no value for 3 more. As it's run here, 27 levels of 3d metals were 0.44 eV from measured ones on average, or 51% of their mean depth. We count that as a miss. Any that it didn't find in the gap (7) count as at its edge. It gave no value for 3 more, which may be the harder ones. For impurities of all sorts it missed our pass mark in Ge, since it lacked over a fifth of the levels and it often mistook the change from one guest to another: 30 levels were 23% of the gap off on average, and mostly too high. The tests of the method as it's run here weren't blind: the calculation, and our rules for which values count, were refined after results on those cases had been seen, though nothing was fitted to them."}, "values": {"host_band_gap_eV": 0.86, "stable_charges": [0, -1], "transition_levels": [{"charges": "0/-1", "above_valence_band_eV": 0.7, "below_conduction_band_eV": 0.17}], "capture_of_a_carrier": {"check_of_the_relaxation_energy": {"method": "r²SCAN in VASP, on its own structures, corrected for each cell's size", "in_the_first_supercell_at_one_k_point_eV": 0.03, "in_96_atoms_with_four_k_points_eV": 0.03}, "charge_before": -1, "captures": "hole", "zero_phonon_line_eV": 0.7, "relaxation_energy_eV": 0.05, "mean_phonon_energy_meV": null, "huang_rhys_factor": null, "classical_barrier_to_nonradiative_capture_eV": null, "emission_peak_if_radiative_eV": 0.65, "emission_width_at_300_K_eV": 0.12}}}}, "agreement": "The functionals r²SCAN, HSE06 and DD-RSH-CAM disagree on whether this defect can turn negative (an acceptor level): in r²SCAN it is stable at a charge of 0; in HSE06 and DD-RSH-CAM at 0 and −1. A level counts here however deep it is, and needn't dope the crystal. The one level that can be compared is (0/−1): HSE06 and DD-RSH-CAM put it 90% and 81% of the way up their gaps, and differ by 9% of the gap. These results aren't independent: the hybrids start from r²SCAN's structures and spins, or from each other's, and try no other charge, and r²SCAN takes HSE06's band edges.", "formation_energy_from_the_elements_in_mid_gap": {"about": "The guest comes from its element at 0 K, and any atom that it replaces returns to its own, so no compound limits their chemical potentials. The Fermi level is in the middle of HSE06's gap, and each method has its own lowest charge there. The elements have r²SCAN's structures and magnetic orders in each method, but for weak moments and moves worth under 0.05 eV, and any change that r²SCAN found in a larger supercell is added in each. Unless it's noted otherwise, the r²SCAN and rev-vdW-DF2 values are VASP's, shifted by our DFT code's difference from it on single points in r²SCAN. The HSE06 value comes from the same code and supercells as its levels, with no dispersion forces. The rev-vdW-DF2 value comes from single points in VASP on r²SCAN's structures and spins, at each charge within 0.5 eV of the lowest in r²SCAN. HSE06's and rev-vdW-DF2's formation energies haven't been checked against measurements. HSE06's value rests on elemental Ti, and a hybrid is poorly suited to a metal with partly filled d bands.", "r²SCAN": {"program": "VASP, shifted towards our DFT code", "charge": 0, "energy_eV": 1.78}, "HSE06": {"program": "our DFT code", "charge": 0, "energy_eV": 1.86, "by_charge_with_fermi_level_at_valence_band_top_eV": {"0": 1.86, "−1": 2.68}}, "rev-vdW-DF2": {"program": "VASP, shifted towards our DFT code", "charge": 0, "energy_eV": 1.94}, "agreement": {"on_the_sign": "they agree", "spread_eV": 0.16, "spread_as_percent_of_the_mean_size": 9}}, "explaining_quantities": {"about": "These are for the first supercell, and the charges that came out stable, except those whose energy is only an estimate. Each functional relaxes from the last one's structure, and stops once it's predicted to gain under 8 meV more (16 in r²SCAN, after its first step), so distances may be a few hundredths of an Å off its own minimum, or still the last one's. One k-point can split bonds that should be equal, by as much as 6% for a soft centre in a narrow gap, and so a splitting of that size doesn't show a real distortion. A guest's move off its site may be false too. Orbitals are Kohn–Sham ones at the supercell's one k-point, which misses the band edges, and count from that functional's own valence-band top with no correction for the cell's charge, so they aren't transition levels. The nearest atoms needn't all be bonded.", "host_band_edges_on_r²SCAN's_structure_with_the_mean_potentials_aligned": {"r²SCAN": {"valence_band_top_eV": 0.0, "conduction_band_bottom_eV": 0.57}, "HSE06": {"valence_band_top_eV": -0.23, "conduction_band_bottom_eV": 0.69}}, "host_static_permittivity_in_r²SCAN_principal_values": [12.4, 12.4, 12.4], "r²SCAN": {"moments_and_shares": "within VASP's atomic spheres", "nearest_atoms_of_the_replaced_atom_Å": {"Si": [2.36, 2.36], "Ge": [2.39, 2.39]}, "by_charge": {"0": {"no_atom_moved_in_this_functional": true, "nearest_atoms_Å": {"Ge": [2.49, 2.49], "Si": [2.5, 2.5]}, "guest_off_its_site_Å": 0.03, "largest_move_of_a_host_atom_Å": 0.13, "the_cell's_moment_μB": 0, "highest_filled_orbital": {"eV": -0.32, "percent_on_the_guest": 18}, "lowest_empty_orbital": {"eV": 0.76, "percent_on_the_guest": 76}}}}, "HSE06": {"moments_and_shares": "Hirshfeld's and Voronoi's, in our DFT code", "nearest_atoms_of_the_replaced_atom_Å": {"Si": [2.36, 2.36], "Ge": [2.39, 2.39]}, "by_charge": {"0": {"nearest_atoms_Å": {"Ge": [2.51, 2.51], "Si": [2.51, 2.51]}, "guest_off_its_site_Å": 0.02, "largest_move_of_a_host_atom_Å": 0.14, "the_cell's_moment_μB": 0, "highest_filled_orbital": {"eV": -0.36, "percent_on_the_guest": 10}, "lowest_empty_orbital": {"eV": 1.31, "percent_on_the_guest": 29}}, "-1": {"nearest_atoms_Å": {"Ge": [2.51, 2.51], "Si": [2.51, 2.51]}, "guest_off_its_site_Å": 0.03, "largest_move_of_a_host_atom_Å": 0.17, "the_cell's_moment_μB": 1, "moment_on_the_guest_μB": 0.89, "highest_filled_orbital": {"eV": -0.1, "percent_on_the_guest": 61}, "lowest_empty_orbital": {"eV": 1.44, "percent_on_the_guest": 15}}}}, "DD-RSH-CAM": {"moments_and_shares": "Hirshfeld's and Voronoi's, in our DFT code", "nearest_atoms_of_the_replaced_atom_Å": {"Si": [2.36, 2.36], "Ge": [2.39, 2.39]}, "by_charge": {"0": {"nearest_atoms_Å": {"Si": [2.5, 2.51], "Ge": [2.51, 2.52]}, "guest_off_its_site_Å": 0.01, "largest_move_of_a_host_atom_Å": 0.14, "the_cell's_moment_μB": 0, "highest_filled_orbital": {"eV": -0.36, "percent_on_the_guest": 10}, "lowest_empty_orbital": {"eV": 1.28, "percent_on_the_guest": 22}}, "-1": {"nearest_atoms_Å": {"Si": [2.52, 2.52], "Ge": [2.52, 2.53]}, "guest_off_its_site_Å": 0.03, "largest_move_of_a_host_atom_Å": 0.17, "the_cell's_moment_μB": 1, "moment_on_the_guest_μB": 0.96, "highest_filled_orbital": {"eV": -0.11, "percent_on_the_guest": 14}, "lowest_empty_orbital": {"eV": 1.37, "percent_on_the_guest": 12}}}}}, "structure": {"host": {"relaxed_in": "r²SCAN", "relaxed_by": "our DFT code", "cell": {"a": 3.886, "c": 5.493}, "sites": [["Ge", "1a", 0, 0, 0], ["Si", "1c", 0.5, 0.5, 0.5], ["Si", "2g", 0, 0.5, 0.2549]], "starting_structure": "an ordered model of a disordered alloy, made by putting other elements into a structure from the Materials Project or the Crystallography Open Database and relaxing it with the learned potential PET-OMat"}, "defect_in_r²SCAN": {"supercell_vectors_Å": [[-3.886, -7.771, -5.493], [3.886, -7.771, 5.493], [-7.771, 3.886, 5.493]], "the_16_nearest_atoms_from_the_guest_by_charge_Å": {"0": [["Ge", 0.0, -2.0, -1.48], ["Ge", 0.01, 2.02, -1.46], ["Si", -2.05, 0.02, 1.43], ["Si", 2.05, 0.03, 1.44], ["Si", 0.01, -3.84, 0.04], ["Si", -0.02, 3.87, 0.03], ["Si", -1.96, -1.93, 2.73], ["Si", 1.97, -1.93, 2.73], ["Si", -1.96, 1.97, 2.73], ["Si", -3.9, 0.01, 0.0], ["Si", 1.97, 1.99, 2.73], ["Si", 3.92, 0.03, 0.04], ["Si", 1.97, -1.94, -2.82], ["Si", -1.95, 1.98, -2.82], ["Si", -1.97, -1.96, -2.82], ["Si", 1.98, 1.98, -2.82]]}}}, "notes": {"on all the methods": ["Charges from +2 to −4 were calculated, in a supercell of 48 atoms whose images lie 10.3 Å apart. There, at one mean-value k-point, away from Γ, VASP relaxed 146 defect structures with PBEsol, and then, with r²SCAN, the best at each charge that the defect held. A relaxation stops, often at its first step in the second functional, once it is predicted to gain under 4 meV more in the first or 8 meV in the second (16 after its first step), and that gain is counted. One that runs out of steps may have up to 50 meV left. The size correction (after Kumagai and Oba) uses a static permittivity of 12.4. Of the structures in PBEsol, 60 began from random distortions on the reported site, at charges of +2, +1, 0, −1 and −2, and eight of these came to no usable end. Where PBEsol left other forms near the best there, the lowest few were relaxed in r²SCAN too. Of the forms from PBEsol, the best with the guest on its site was also relaxed in r²SCAN, however high it lay, at 0, −1, −2, −3 and −4. That stage lowered the first supercell's own state by 0.65 eV at 0, 0.55 eV at −1 and 0.45 eV at −2. Since the first supercell's size can decide between close structures, three more of them, at charges of 0 and −1, were relaxed in r²SCAN in a larger one too. No clearly lower state came of that. Each of two sites of Si had its own search through the charges. The numbers here are for the site Si2, on which the defect costs least in r²SCAN, to within 0.1 eV, in mid-gap.", "The levels on the other site are only for information, and are from r²SCAN's energies in the first supercell, counted from HSE06's valence-band top. On Si1 it costs 0.82 eV more in mid-gap, and has (+2/0) at 0.15 eV.", "An electron that might trap itself beside it wasn't sought.", "Only the nearest neighbours are listed, so longer bonds may be left out.", "An element's sites are numbered in the order in which the structure lists them.", "Every value leaves out spin–orbit coupling, which in r²SCAN narrows the host's gap by 0.04 eV (7%).", "The host was relaxed with its symmetry kept. On a coarser k-mesh that both codes took, VASP's gap with the supercell's PAW files differs from our DFT code's in HSE06 by +0.010 eV (+1.1%), and in DD-RSH-CAM by +0.031 eV (+3.5%).", "DD-RSH-CAM's share of exact exchange comes from the electronic permittivity in r²SCAN, and wasn't made self-consistent. Fitted to the screening in the random-phase approximation on r²SCAN's bands, its inverse range is 1.23 Å⁻¹.", "The search can still miss a lower structure. In 91 settled defects of a random sample, twelve further random starting structures at each charge that they held lowered the least energy at some Fermi level by over 0.1 eV in 11, in r²SCAN's first supercell. The median of those falls was 0.4 eV (17% of the gap), and the largest 1.9 eV. Counting unstable charges too, 27 of 424 states fell by over 0.1 eV. This record's values include no such further random structures.", "At a charge of −2, the search's last stage replaced its earlier state, for a gain of under 0.5 eV. That earlier state could still be the lower in a larger supercell or a hybrid.", "To scale any error here, 0.1 eV is 11% of this crystal's gap in HSE06. The tests and other runs of ours that the methods' notes cite mostly used earlier builds of the programs."], "on r²SCAN": ["Aligned by the mean electrostatic potential, HSE06's valence-band top lies 0.23 eV below r²SCAN's, and its conduction-band bottom 0.12 eV above r²SCAN's, whose gap is 0.57 eV with the supercell's settings. Unless it is said below, a deep level stays put while those edges move, so its depth changes by that edge's shift.", "With r²SCAN, VASP also relaxed the states that are stable or nearly so in a larger supercell, of 96 atoms whose images lie 13.5 Å apart, and corrected them likewise. That changed their energies by +0.34 eV at +2, +0.26 eV at +1, +0.13 eV at 0 and +0.13 eV at −1. In that cell they and the perfect crystal were last relaxed with four k-points in place of one, which by itself changed their energies by up to 0.09 eV. The results include those changes, while the structures are the first cell's. Any other charge takes the change of the nearest one that was repeated. Counting from the valence-band top, the first cell alone gave no level in the gap. A still larger cell might move the formation energy by up to as much again, either way.", "The defect is neutral at every Fermi level, with no level in the gap. No positive state was found to be stable in the gap (though the crossing (+1/0) lies only 0.36 eV inside the valence band). No negative state was found to be stable in the gap (though the crossing (0/−1) lies only 0.05 eV inside the conduction band).", "At a charge of 0, it has 2 Ge at 2.49 Å and 2 Si at 2.50 Å, where Si had 2 Si at 2.36 Å and 2 Ge at 2.39 Å.", "At a charge of +2 it or the atoms near it can rearrange, but the best such structure that was found misses being stable by 0.39 eV where it comes nearest: it has 6 Si at 2.50 to 3.03 Å and 1 Ge at 2.52 Å, where Si had 2 Si at 2.36 Å and 2 Ge at 2.39 Å (of which 1 Ge is now 4.31 Å away), and lies 1.9 Å off the site.", "These energies put the crystal 8 meV per atom above its competing phases of other formulas, which is within the functional's error, so it is taken as level with them, which narrows the chemical potentials' range or fixes them.", "Where Ti has a partly filled d or f shell, its levels are less sure, since r²SCAN misplaces such a shell.", "With the Fermi level at the valence-band top, the formation energy is 8.06 eV at a charge of −3 and 10.31 eV at −4. By these runs those charges are never stable, and in a larger cell the defect may not keep them.", "The chemical potentials rest on energies at 0 K in r²SCAN, by our DFT code, of the elements, the host and any competing phases, each relaxed within its symmetry and searched for lower magnetic states in small cells. Those phases were picked from lists of known and predicted crystals by earlier calculations and learned potentials' estimates, so one may have been missed. Unmeasured cells that seem to be only the host with a little of the guest weren't counted."], "on HSE06": ["Our DFT code then relaxed the perfect cell and seven of the defect's structures in HSE06, on the same lattice. The perfect cell's atoms hardly moved. The valence-band top and the gap of 0.91 eV are HSE06's by our DFT code for the crystal's own cell, whose atoms were relaxed likewise, but on a k-mesh and with its symmetry kept. That narrowed the gap by 0.01 eV.", "At each structure's end our DFT code searched for a lower electronic state, with the net spin free. The atoms were held in that search, so it can miss a state that is lower only once they have moved. For the states that count it found none more than 0.03 eV lower.", "With r²SCAN, VASP also relaxed the states that are stable or nearly so in a larger supercell, of 96 atoms whose images lie 13.5 Å apart, and corrected them likewise. That changed their energies by +0.34 eV at +2, +0.26 eV at +1, +0.13 eV at 0 and +0.13 eV at −1. In that cell they and the perfect crystal were last relaxed with four k-points in place of one, which by itself changed their energies by up to 0.09 eV. HSE06 wasn't run in that cell, and its energies at those charges are given the same changes. Any other charge takes the change of the nearest one that was repeated.", "As the Fermi level rises through the gap, the defect's charge goes from 0 to −1. (0/−1) lies 0.82 eV above the valence-band top and 0.10 eV below the conduction-band bottom. No positive state was found to be stable in the gap (though the crossing (+1/0) lies only 0.39 eV inside the valence band).", "Counting from the valence-band top, the study from r²SCAN's energies, in HSE06's gap of 0.92 eV on r²SCAN's structure, has no level in the gap.", "At a charge of 0, it has 2 Ge at 2.51 Å and 2 Si at 2.51 Å, where Si had 2 Si at 2.36 Å and 2 Ge at 2.39 Å. At a charge of −1, with one unpaired electron and 87% of the atoms' spin on one Ti, it has 2 Ge at 2.51 Å and 2 Si at 2.51 Å, where Si had 2 Si at 2.36 Å and 2 Ge at 2.39 Å.", "At a charge of +2 it can rearrange, but the best such structure that was found misses being stable by 0.46 eV where it comes nearest: it has 5 Si at 2.49 to 2.68 Å and 1 Ge at 2.52 Å, where Si had 2 Si at 2.36 Å and 2 Ge at 2.39 Å (of which 1 Ge is now 4.33 Å away), and lies 1.8 Å off the site.", "The defect's own relaxation in HSE06 gained 0.01 eV at +2, 0.01 eV at +1, 0.01 eV at 0, 0.01 eV at −1, 0.01 eV at −2, 0.01 eV at −3 and 0.01 eV at −4.", "Where Ti has a partly filled d or f shell, its levels are less sure, since its starting structures and spins come from semilocal functionals, and a hybrid too can misplace such a shell.", "The level (0/−1) lies so near the conduction-band bottom that the charge −1 may not be stable."], "on DD-RSH-CAM": ["Our DFT code then relaxed the perfect cell and seven of the defect's structures in DD-RSH-CAM, on the same lattice. The perfect cell's atoms hardly moved. The valence-band top and the gap of 0.86 eV are DD-RSH-CAM's by our DFT code for the crystal's own cell, whose atoms were relaxed likewise, but on a k-mesh and with its symmetry kept. That narrowed the gap by 0.03 eV. DD-RSH-CAM's share of exact exchange falls from 100% at short range to 8% at long range, which is the inverse of the crystal's electronic permittivity, and is half way between at 0.4 Å.", "At each structure's end our DFT code searched for a lower electronic state, with the net spin free. The atoms were held in that search, so it can miss a state that is lower only once they have moved. For the states that count it found none more than 0.03 eV lower.", "With r²SCAN, VASP also relaxed the states that are stable or nearly so in a larger supercell, of 96 atoms whose images lie 13.5 Å apart, and corrected them likewise. That changed their energies by +0.34 eV at +2, +0.26 eV at +1, +0.13 eV at 0 and +0.13 eV at −1. In that cell they and the perfect crystal were last relaxed with four k-points in place of one, which by itself changed their energies by up to 0.09 eV. DD-RSH-CAM wasn't run in that cell, and its energies at those charges are given the same changes. Any other charge takes the change of the nearest one that was repeated.", "As the Fermi level rises through the gap, the defect's charge goes from 0 to −1. (0/−1) lies 0.70 eV above the valence-band top and 0.17 eV below the conduction-band bottom. No positive state was found to be stable in the gap (though the crossing (+1/0) lies only 0.19 eV inside the valence band).", "Counting from the valence-band top, the study from r²SCAN's energies, in HSE06's gap of 0.9 eV, has no level in the gap.", "At a charge of 0, it has 2 Si at 2.50 Å and 2 Ge at 2.51 Å, where Si had 2 Si at 2.36 Å and 2 Ge at 2.39 Å. At a charge of −1, with one unpaired electron and 90% of the atoms' spin on one Ti, it has 2 Ge at 2.53 Å and 2 Si at 2.52 Å, where Si had 2 Si at 2.36 Å and 2 Ge at 2.39 Å.", "At a charge of +2 it can rearrange, but the best such structure that was found misses being stable by 0.34 eV where it comes nearest: it has 5 Si at 2.48 to 2.68 Å and 1 Ge at 2.52 Å, where Si had 2 Si at 2.36 Å and 2 Ge at 2.39 Å (of which 1 Ge is now 4.29 Å away), and lies 1.8 Å off the site.", "The defect's own relaxation in DD-RSH-CAM gained 0.01 eV at +2, 0.05 eV at +1, 0.00 eV at 0, 0.01 eV at −1, 0.02 eV at −2, 0.02 eV at −3 and 0.01 eV at −4.", "At a charge of −1 the defect can capture a hole from the valence-band top, which frees 0.70 eV. The atoms then move, by 1.1 amu^½ Å in mass-weighted distance, and give 0.05 eV to phonons, so the emission peaks at 0.65 eV. They relax too little within the cell for the phonons' energy to be told from noise, but by a classical estimate the band is 0.12 eV wide at half its height at 300 K. As it came, that energy is 36 meV, for a Huang–Rhys factor of 1.4, which is only for information. The two states' parabolas cross 2.2 eV up, which is the classical barrier to capture without light. Any error in DD-RSH-CAM's gap passes into these energies. This isn't the light of a transition within Ti's own d or f shells, which wasn't calculated. With so little relaxation the barrier can't be told from noise either. This hybrid's light, as it's calculated here, wasn't checked against measurement.", "Where Ti has a partly filled d or f shell, its levels are less sure, since its starting structures and spins come from semilocal functionals, and a hybrid too can misplace such a shell."]}, "run_times": ["HSE06 single point, with a search for lower states, in our DFT code (48 atoms): 103 s on 8 vCPUs (Intel Xeon).", "HSE06 relaxation, with a search for lower states, in our DFT code, 8 runs (48 atoms): 117 to 301 s each on 8 vCPUs (AMD EPYC, Intel Xeon).", "HSE06 band edges of the host in our DFT code, 2 runs (4 atoms): 7 to 33 s each on 16 vCPUs (Intel Xeon).", "HSE06 relaxation of the host's own cell in our DFT code (4 atoms): 11 s on 8 vCPUs (Intel Xeon).", "DD-RSH-CAM single point, with a search for lower states, in our DFT code, 2 runs (48 atoms): 46 to 131 s each on 8 vCPUs (AMD EPYC, Intel Xeon).", "DD-RSH-CAM relaxation, with a search for lower states, in our DFT code, 8 runs (48 atoms): 64 to 1,342 s each on 8 vCPUs (AMD EPYC, Intel Xeon).", "DD-RSH-CAM band edges of the host in our DFT code, 2 runs (4 atoms): 8 to 38 s each on 16 vCPUs (Intel Xeon).", "DD-RSH-CAM relaxation of the host's own cell in our DFT code (4 atoms): 11 s on 8 vCPUs (AMD EPYC).", "HSE06 single point of a reference in our DFT code, 2 runs (2 atoms): 7 to 21 s each on 8 vCPUs (AMD EPYC).", "r²SCAN single point, with a search for lower states, in our DFT code, 2 runs (48 atoms): 25 to 32 s each on 8 vCPUs (AMD EPYC).", "r²SCAN single point of a reference in our DFT code, 2 runs (2 atoms): 2 to 5 s each on 8 vCPUs (AMD EPYC)."]}